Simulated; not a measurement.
{"step": "Ti(CH3CH(CH2)CH3)Br3* + H* → TiBr3* + CH3CH(CH3)CH3*", "abbreviations": {"CH3CH(CH2)CH3": "isobutyl, C4H9"}, "face": "γ-TiAl(110)", "about": "Part of a network of reactions for the thermal atomic layer deposition of TiAl on itself. The slab was cut from the crystal at rev-vdW-DF2's lattice (a = 2.808, c = 4.064 Å), and is 8.4 Å thick, with its lowest 57% of atoms held and Al outermost. Its indices are those of the usual four-atom cell, whose a is √2 times that one. In rev-vdW-DF2 it had the lowest surface energy, by only 1 to 3%, of 8 endings of 5 low-index faces that aren't polar, each in its smallest cell, at chemical potentials midway between those of the film's equilibria with its two neighbouring solids. In rev-vdW-DF2's tests of this slab with Cl, CO and an adatom, a finer k-mesh than the energies' moved an energy of adsorption by up to 0.02 eV (1.3%), a wider cell (where the site was the same) by 0.02 eV (1.4%), and more held layers by 0.09 eV (6.0%), where the percentages are of those energies' mean size. The film is taken to be this form of the crystal, though it may grow in another, or be amorphous. The clean slab has no moment in rev-vdW-DF2, but r²SCAN+rVV10 has a magnetic state that is 5 meV an atom lower, which isn't used.", "method": "Plane-wave PAW DFT in our DFT code. rev-vdW-DF2 made the structures and vibrations, from starts that learned potentials proposed, and r²SCAN+rVV10, optB88-vdW and RPBE are single points on those structures. optB88-vdW is close kin to rev-vdW-DF2, so their agreement shows little, and RPBE has no dispersion, so it binds large fragments too weakly. A star marks what is adsorbed. Each fragment is alone in its cell on a clean face, where a film that grows is crowded and rough. Energies are electronic, with no zero-point energy unless they say so. The slab is Al48Ti36, with its lowest 48 atoms held, in a cell of 1.37 nm² by 27.5 Å, with a dipole correction. Its k-mesh is 2×2 shifted for structures and 3×3 for energies, which are extrapolated from a Gaussian smearing of 0.2 eV. Each energy had a search for lower electronic states. rev-vdW-DF2's also tested for a magnet, and the other methods have spin only where it found one. Wavenumbers are with the slab held still, so by the reduced mass the stretch of a bond to one of its atoms is too low, by up to about half where that atom is much the lighter. Reactants and products are each at their lowest found, and apart, from runs that aren't among those timed here. Atoms count as bonded within 1.22 times the sum of their covalent radii plus 0.1 Å, and hollows of different stacking aren't told apart.", "search": "The learned potential PET-MAD began 18 scans and 40 guesses with the bonds half made, and refined the lowest, which it also tried at 24 other places. Another learned potential climbed from 32 copies of the lowest tops. DFT tried 3 of the lowest paths, and a lower one may exist. Moves between sites and conformers are taken to be faster than the step. One calculator jumped between all these structures, which is the likely cause of any warning on its trajectory's energy.", "known_errors": ["Against 15 barriers of small molecules on Ru, Rh, Ir and NiAl, derived from measurements (three are those of functionals that match molecular beams, one of them RPBE), the mean absolute error was 0.41 eV (46% of the mean size) in rev-vdW-DF2, 0.50 (55%) in r²SCAN+rVV10, 0.35 (39%) in optB88-vdW and 0.16 (18%) in RPBE. On average rev-vdW-DF2 put the 7 from the gas 0.56 eV (77%) too low, the 5 splittings on the surface 0.29 eV (31%) too low and the 3 recombinations 0.28 eV (22%) too high. In rev-vdW-DF2, 29 differences between them of over 0.2 eV (0.87 on average) were 58% off, and 86% had the right sign. So rev-vdW-DF2 missed our pass mark (0.2 eV and 25%, with differences under 50% off and 85% right in sign). RPBE met it. Trends between faces are barely tested. No measured case had a halogen, a precursor or a large ligand, or was on Mo or a silicide.", "In all 26 whole reactions that were checked against tabulated enthalpies (of metal halides, carbonyls and RuO₄), all four methods put the way from the gaseous precursor to the film too far uphill, by a mean 1.6 to 1.9 eV a molecule (47% to 57% of the mean size). Their spread doesn't show this error, and how it's shared among the steps is unknown.", "A random 162 steps were searched again on PET-MAD alone, about three times as hard and from another seed. In rev-vdW-DF2 its top was over 0.1 eV lower (about 14% of a typical barrier) in 24, and that much higher in 11. Only 10 of the lower ones were converged saddles that lead to the products, and those were at most 0.5 eV lower.", "As a test of the program alone, VASP made r²SCAN+rVV10 single points on the same structures for 1099 steps of smaller fragments without spin. Its barriers differed from our DFT code's by a mean 0.004 eV (0.6% of their mean size), and by at most 0.03."], "outcome": "The top is a saddle that was converged on DFT's forces, with a negative curvature along its mode. DFT relaxations from its two sides gave the structures before and after it. Those could stop at 0.05 eV/Å, so either may be a shelf and no true minimum.", "top_above_the_reactants_eV": {"rev-vdW-DF2": 1.29, "r²SCAN+rVV10": 1.34, "optB88-vdW": 1.28, "RPBE": 1.06, "range": "0.28 eV, 23% of their mean size (0.06 eV without RPBE)"}, "reaction_energy_eV": {"rev-vdW-DF2": 0.0, "r²SCAN+rVV10": 0.08, "optB88-vdW": -0.02, "RPBE": -0.62, "range": "0.70 eV, 389% of their mean size (0.10 eV without RPBE)", "signs": "differ, but only by RPBE's"}, "rates": {"about": "By transition-state theory, at kT/h over the highest in free energy of the top and the two sides, with no tunnelling, diffusion or count of equivalent paths. Where two fragments meet, a constant is per site, and is to be multiplied by both coverages. The adsorbate's atoms vibrate harmonically on a rigid slab, with imaginary modes and those under 50 cm⁻¹ raised to that, which understates the entropy of what is loosely bound.", "°C": [200, 300, 400], "forward": {"rev-vdW-DF2_zero_point_change_to_the_top_eV": -0.03, "rev-vdW-DF2_prefactor_over_the_top_at_300_°C_per_s": "2.0e+13", "log10_rate_constant_per_s": {"rev-vdW-DF2": [-0.2, 2.2, 3.9], "r²SCAN+rVV10": [-0.8, 1.8, 3.5], "optB88-vdW": [0.0, 2.4, 4.0], "RPBE": [2.3, 4.3, 5.7], "range": [3.1, 2.5, 2.2], "range_without_RPBE": [0.8, 0.6, 0.5]}}, "backward": {"rev-vdW-DF2_zero_point_change_to_the_top_eV": -0.14, "rev-vdW-DF2_prefactor_over_the_top_at_300_°C_per_s": "6.3e+10", "log10_rate_constant_per_s": {"rev-vdW-DF2": [-1.5, 0.7, 2.2], "r²SCAN+rVV10": [-1.1, 0.9, 2.4], "optB88-vdW": [-1.5, 0.7, 2.2], "RPBE": [-5.6, -2.7, -0.7], "range": [4.5, 3.6, 3.1], "range_without_RPBE": [0.4, 0.2, 0.2]}}}, "in_rev-vdW-DF2": {"apart": {"Ti(CH3CH(CH2)CH3)Br3*": "Ti to 4 Al and 1 Ti; Br to 1 Al (×3); C to 1 Al", "H*": "H to 1 Al and 2 Ti", "TiBr3*": "Ti to 4 Al and 1 Ti; Br to 1 Al (×3)", "CH3CH(CH3)CH3*": "no bond to the slab"}, "along_the_path": {"before": {"eV_against_the_top_on_the_structures_mesh": -0.14, "parting_Ti1–C5_Å": 2.17, "forming_C5–H18_Å": 2.1, "bonded": "Ti to 3 Al and 1 Ti; Br to 1 Al (×3); H to 1 Al"}, "top": {"eV_against_the_top_on_the_structures_mesh": 0.0, "parting_Ti1–C5_Å": 2.31, "forming_C5–H18_Å": 1.64, "bonded": "Ti to 4 Al and 1 Ti; Br to 1 Al (×3); H to 1 Al"}, "after": {"eV_against_the_top_on_the_structures_mesh": -1.34, "parting_Ti1–C5_Å": 4.78, "forming_C5–H18_Å": 1.1, "bonded": "Ti to 4 Al and 1 Ti; Br to 1 Al (×3)"}}, "at_the_top": {"bonds_to_the_slab_Å": {"Ti1–Al(s)": [2.74, 3.02, 3.04, 3.25], "Ti1–Ti(s)": [3.0], "Br2–Al(s)": [2.49], "Br3–Al(s)": [2.48], "Br4–Al(s)": [2.49], "H18–Al(s)": [1.85]}, "own_bonds_Å": {"Ti1–Br2": 2.67, "Ti1–Br3": 2.65, "Ti1–Br4": 2.73, "Ti1–C5": 2.31, "C5–C8": 1.53, "C8–C10": 1.53, "C8–C14": 1.53, "Ti1–H18": 1.8}, "bader_charge_e": -1.58, "bader_charges_e": {"Ti1": 1.31, "Br2": -0.71, "Br3": -0.71, "Br4": -0.74, "C5": -0.25, "C8": 0.08, "C10": 0.03, "C14": 0.01}, "work_function_eV": {"clean": 4.29, "with_it": 4.5}, "d_band_centre_of_the_bonded_atoms_when_clean_eV": 1.13, "largest_move_of_a_slab_atom_Å": 0.17, "wavenumbers_cm-1": "659i 28 39 44 51 75 76 95 96 100 122 125 128 143 168 198 219 234 243 259 297 385 401 496 631 792 820 896 934 939 983 1035 1115 1156 1168 1289 1298 1346 1365 1395 1430 1435 1447 1453 1512 2853 2883 2914 2930 2975 2989 2995 3007 3009", "structure_Å": "Ti1 0.00 0.00 1.75; Br2 1.98 -1.63 2.49; Br3 -1.72 1.84 2.58; Br4 1.79 1.87 2.62; C5 -1.02 -1.16 3.47; H6 -0.18 -0.76 4.07; H7 -1.95 -0.67 3.81; C8 -1.14 -2.68 3.56; H9 -0.57 -3.14 2.72; C10 -0.52 -3.21 4.86; H11 -0.61 -4.31 4.92; H12 0.54 -2.95 4.94; H13 -1.04 -2.79 5.74; C14 -2.60 -3.12 3.45; H15 -3.18 -2.75 4.31; H16 -2.70 -4.21 3.41; H17 -3.08 -2.71 2.54; H18 -1.46 -1.03 1.89; Ti(s) 0.23 0.31 -1.22; Al(s) 2.25 1.74 0.17; Al(s) -1.86 1.72 0.11; Al(s) 2.30 -1.08 0.08; Al(s) -1.89 -1.08 0.09"}}, "doubts": ["Some of these results are doubtful; see the notes after them."], "notes_on_the_results": {"doubts": ["TiBr3* has a moment, but r²SCAN+rVV10 would make the whole slab a magnet. So that method ran without spin, and its energy includes rev-vdW-DF2's change with spin, of -0.00 eV.", "TiBr3* has a moment in RPBE that differs from rev-vdW-DF2's by over 2 μB, so that energy may include the slab's own magnetism."]}, "run_times": ["a search for a fragment's poses with the learned potential PET-MAD (101 atoms): 392 s on 16 vCPUs (AMD EPYC).", "a search for a step's saddles with the learned potential PET-MAD (102 atoms): 1,392 s on 16 vCPUs (AMD EPYC).", "rev-vdW-DF2 search for a saddle and its ends in our DFT code, with the learned potential PET-MAD choosing the steps (102 atoms): 756 s on 16 vCPUs (AMD EPYC).", "rev-vdW-DF2 relaxation of a slab in our DFT code (84 atoms): 24 s on 16 vCPUs (AMD EPYC).", "rev-vdW-DF2 single point on a slab in our DFT code, with a search for lower electronic states, 3 runs (84 to 102 atoms): 22 to 315 s each on 16 vCPUs (AMD EPYC).", "r²SCAN+rVV10 single point on a slab in our DFT code, with a search for lower electronic states, 2 runs (84 to 102 atoms): 122 to 131 s each on 16 vCPUs (AMD EPYC).", "optB88-vdW single point on a slab in our DFT code, with a search for lower electronic states, 2 runs (84 to 102 atoms): 37 to 51 s each on 16 vCPUs (AMD EPYC).", "RPBE single point on a slab in our DFT code, with a search for lower electronic states, 2 runs (84 to 102 atoms): 27 to 38 s each on 16 vCPUs (AMD EPYC).", "searches for saddles and their ends with a learned potential, and not DFT (102 atoms): 23 s on one shared H100.", "rev-vdW-DF2 force constants of an adsorbate by finite differences in our DFT code, 3 runs (102 atoms): 473 to 609 s each on 16 vCPUs (AMD EPYC)."]}